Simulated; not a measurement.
{"formula": "Ca2Pd4InSn3", "space_group": "P-4m2", "property": "optical response and colour of a metal", "method": {"name": "r²SCAN", "program": "dft", "known_error": "In our tests on 21 metals, its reflectance near 633 nm missed the measured one by 4 percentage points in the median, but by 19 to 28 in copper, TiN and AuAl₂, and in an earlier test by 38 in VN."}, "notes": ["The spectrum is that of independent particles, without local fields or spin–orbit coupling. The free electrons' damping isn't calculated, but taken as 0.1 eV. The transitions between bands are smeared by 0.1 eV, and their lifetimes, which would smooth peaks and dips, are left out.", "A reflectance is a flat surface's at normal incidence, and the colour is that of its mirror reflection in daylight. They and ε are means over polarisations. The film is free-standing and has that mean ε, and the sunlight is AM1.5G. The sphere is far smaller than the wavelength, and a value for a range is a mean over photon energy.", "The lowest plasmon is taken as the first energy at which ε₁ rises through zero with an ε₂ under 2, or under 5 if that zero is sharp. The strongest peak of energy loss can lie far higher. Over 8 eV ε₁ often grazes zero, so the plasmon can be many eV wide, and another zero could have counted. Its energy hasn't been tested against measurement."], "structure": {"cell": {"a": 4.481, "c": 11.064}, "sites": [["Ca", "2g", 0, 0.5, 0.2447], ["Pd", "1a", 0, 0, 0], ["Pd", "1b", 0.5, 0.5, 0], ["Pd", "2g", 0, 0.5, 0.6377], ["In", "1c", 0.5, 0.5, 0.5], ["Sn", "1d", 0, 0, 0.5], ["Sn", "2g", 0, 0.5, 0.8726]], "relaxed_in": "r²SCAN", "starting_structure": "a calculated one from the Alexandria database"}, "values": {"unscreened_plasma_energy_of_free_electrons_eV": 5.15, "least_unscreened_plasma_energy_over_polarisations_eV": 4.18, "polarisation_of_plasmon_and_onset": "across c", "lowest_plasmon_eV": 11.72, "interband_onset_eV": null, "reflectance_percent": {"450 nm": 48, "550 nm": 71, "633 nm": 71, "650 nm": 70}, "permittivity_at_633_nm": {"ε1": -12, "ε2": 12}, "interband_ε2": {"0.5 eV": 88, "0.75 eV": 45, "1 eV": 26, "1.25 eV": 20, "1.5 eV": 16, "2 eV": 11, "3 eV": 4.8, "5 eV": 6.1}, "plasmonic_quality_−ε1/ε2_at_633_nm": 1.0, "colour_CIELAB": {"L*": 87, "a*": -5, "b*": 19, "C*": 20}, "sunlight_absorbed_by_an_opaque_piece_percent": 31, "daylight_through_a_10_nm_film_percent": 43, "width_of_hyperbolic_range_eV": 0.0, "absorption_of_a_small_sphere_in_water_um2_per_um3": {"400 to 700 nm": 36, "700 to 1350 nm": 4.9}, "mean_interband_ε2_from_800_to_2500_nm": 34}, "ground_state": {"method": "r²SCAN", "program": "dft", "energy_above_hull_meV_per_atom": 21, "magnetic_order": "none"}, "notes_on_the_results": {"notes": ["The free electrons' plasma energy is 5.15 eV (5.6 across c and 4.2 along c). The plasmon is given for light polarised across c, where the crystal conducts best. That polarisation's ε₁ first rises through zero at 3.38 eV, but with an ε₂ of 5.5 that is too damped to count as a plasmon. The lowest zero that is sharp, or has little loss, is the plasmon at 11.72 eV. By axis, the lowest plasmons are: none under 8 eV (a zero at 3.38 eV is too damped) across c and 2.95 eV along c.", "Up to 8 eV, the mean ε₂ of the transitions between bands has a local peak of 6.8 at 4.0 eV. For light polarised across c, the ε₂ of the transitions between bands is already over 1 at 0.3 eV, the lowest energy that is looked at, so no onset is given. A clear window, in which it stays under 1 just above the plasmon, is looked for only where the plasmon lies under 5 eV.", "At 633 nm, depending on the polarisation, it reflects 68% across c and 77% along c, a contrast of 8 points by the unrounded values.", "Between 0.5 and 5 eV, a small sphere of it in water absorbs with its most prominent peak at 2.72 eV, where its cross-section for each volume is 69 μm² per μm³ and ε is −3.0 + 3.0i. The sphere's plasmon needs ε₁ near −3.5 and a small ε₂.", "From 4.00 eV to 4.99 eV, ε₁ is negative for one polarisation and positive for another, and that is the widest of several such stretches. But to count as hyperbolic it has to be larger in size than ε₂ in both, and no such range is 0.05 eV wide. Within that stretch it comes nearest at 4.18 eV, where ε is 0.60 + 6.1i across c and −0.78 + 7.9i along c."]}, "run_times": {"this_property": ["r²SCAN single point with independent-particle optics (10 atoms, 256 k-points, 128-point k-mesh for the optics, 171 bands, k·p interpolation between the k-points): 3.0 min on 4 vCPUs (AMD EPYC)."]}}